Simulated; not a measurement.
{"formula": "Sc2Co12Si7", "space_group": "P-6", "property": "orbital make-up of the electronic states", "method": {"name": "r²SCAN, with Löwdin's projections of the states", "program": "our DFT code", "known_error": "In our tests on 61 crystals, our DFT code and VASP agreed within 0.05 eV on a centre and 1 point on a share nine times in ten, but another choice of orbitals often changes a share by 10 to 60% of itself, and typically moves a centre by 0.1 eV, or by 0.3 for an early metal's d and 0.7 for a metal's p."}, "notes": ["Our DFT code projects the states on free atoms' orbitals, made orthogonal by Löwdin's method, and our own script averages over energy, so counts and shares are approximate.", "A shell's centre is the mean energy of the middle 80% of its filled states, over all its element's atoms, and its marks are the means around their 10% and 90% points. Its count includes its share of the bonds, so a formally empty shell has one too.", "Energies are from the Fermi level, and states are counted down to −12 eV, or −17 for Sc 3d and Si 3p. A shell may have gaps between its marks, so its centre is a mean and needn't be a level. Weight in a distant band can pull a mark far out, and the centre too.", "Densities of states are of both spins, and are converged to about 5%, except beside narrow peaks and in dips. Those at the Fermi level are averaged over about 0.1 eV, so beside a steep edge they take in its tail.", "The rest of the states lies in shells that aren't named, such as most elements' outer s, or in no orbital, as between the atoms. Most metals' empty p shells aren't projected on, so their neighbours' counts and shares take in part of that weight.", "The d shell of Sc is wide enough to take in part of the neighbours' states, so its weight in the filled states and at the Fermi level can be too high.", "The remaining notes are on the crystal's structure and ground state.", "r²SCAN puts the magnetic metals Cr, Fe and Co too low in energy beside many of their compounds, so one that has been made can seem unstable, most of all where that element is among its competing phases.", "r²SCAN can give a metal moments that are too large, or that the real one lacks, and can choose the wrong order."], "caution": "The crystal's structure or ground state is in some doubt; see the notes after the results.", "values": {"filled_shells": {"Sc 3d": {"electrons_per_atom": 1.9, "centre_eV": -2.47, "lower_mark_eV": -6.8, "upper_mark_eV": -0.5}, "Co 3d": {"electrons_per_atom": 8.0, "centre_eV": -2.07, "lower_mark_eV": -4.2, "upper_mark_eV": -0.7}, "Si 3p": {"electrons_per_atom": 3.1, "centre_eV": -4.14, "lower_mark_eV": -6.5, "upper_mark_eV": -1.6}}, "states_at_the_fermi_level_per_eV_per_atom": 0.57, "mean_states_per_eV_per_atom_in_ranges_from_the_fermi_level": {"−1.5 to 0 eV": 1.29, "−0.3 to 0 eV": 0.46, "0 to 0.3 eV": 0.57, "0 to 1.5 eV": 0.58}, "shares_at_the_fermi_level_percent": {"Co 3d": 71, "Si 3p": 12, "Sc 3d": 9, "the rest": 7}, "states_at_the_fermi_level_per_eV_per_atom_of_its_element": {"Sc 3d": 0.56, "Co 3d": 0.71, "Si 3p": 0.2}}, "structure": {"cell": {"a": 8.952, "c": 3.593}, "sites": [["Sc", "1a", 0, 0, 0], ["Sc", "1d", "1/3", "2/3", 0.5], ["Co", "3j", 0.1021, 0.3885, 0], ["Co", "3j", 0.3867, 0.2069, 0], ["Co", "3k", 0.0491, 0.7654, 0.5], ["Co", "3k", 0.5497, 0.1182, 0.5], ["Si", "1e", "2/3", "1/3", 0], ["Si", "3j", 0.0704, 0.6199, 0], ["Si", "3k", 0.2607, 0.0414, 0.5]], "relaxed_in": "r²SCAN", "starting_structure": "a guess, made by putting other elements into a known structure and scaling its cell"}, "ground_state": {"method": "r²SCAN", "program": "our DFT code", "energy_above_hull_meV_per_atom": 14, "magnetic_order": "antiferromagnetic", "kind_of_order_is_decided_in_this_method": false}, "notes_on_the_results": {"notes": ["Within 1.5 eV of the Fermi level the density of states, per eV and atom and averaged over about 0.1 eV, is highest (1.84) at −1.00 eV. It stays above half of that from −2.83 to −0.48 eV, which reaches beyond those 1.5 eV. Within 1.5 eV of the Fermi level it is lowest (0.41) at +1.05 eV.", "The remaining notes are on the crystal's structure and ground state.", "The magnetic order is undecided, since the lowest states are too close to rank with confidence."]}, "run_times": {"this_property": ["Our DFT code, r²SCAN single point with density of states (42 atoms, 120 k-points, 720-point k-mesh for the density of states, spin-polarised): 11 min on 16 vCPUs (AMD EPYC)."]}}